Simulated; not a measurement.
{"formula": "GeSi3", "space_group": "P-4m2", "property": "piezoelectric response", "method": {"name": "r²SCAN, from the Berry phases and stresses of strained cells, the Born charges and the vibrations at Γ, at 0 K", "program": "dft", "known_error": "In our tests of r²SCAN on three crystals like wurtzite, d₃₃ was 2 to 20% from the measured one, and a soft crystal's coefficients, or those whose electrons' and atoms' parts largely cancel, can be much further off."}, "notes": ["The coefficients are the independent ones of one domain, in Voigt's notation, with x along a and y in the plane of a and b. e is for a held strain, and d for a free crystal."], "caution": "Some of these results are doubtful; see the notes after them.", "values": {"largest_longitudinal_e_C_per_m2": 0.02, "largest_longitudinal_d_pC_per_N": 0.1, "largest_shear_d_pC_per_N": 0.3, "size_of_hydrostatic_d_pC_per_N": 0.0, "largest_longitudinal_g_mV_m_per_N": 1.2, "largest_thickness_coupling_k2_percent": 0.0, "largest_shear_thickness_coupling_k2_percent": 0.0, "largest_clamped_film_e31f_C_per_m2": 0.02, "largest_harvesting_figure_GPa": 0.0, "e_C_per_m2": {"e15": -0.02, "e31": -0.02}, "d_pC_per_N": {"d15": -0.2, "d31": -0.1}, "elastic_constants_GPa": {"C11": 187, "C12": 28.7, "C13": 57.0, "C33": 158, "C44": 79.0, "C66": 50.8}}, "structure": {"cell": {"a": 3.885, "c": 5.493}, "sites": [["Ge", "1a", 0, 0, 0], ["Si", "1c", 0.5, 0.5, 0.5], ["Si", "2g", 0, 0.5, 0.2549]], "relaxed_in": "r²SCAN", "starting_structure": "an ordered model of a disordered alloy, made by putting other elements into a structure from the Materials Project or the Crystallography Open Database and relaxing it with the learned potential PET-OMat"}, "ground_state": {"method": "r²SCAN", "program": "dft", "energy_above_hull_meV_per_atom": 8, "magnetic_order": "none"}, "notes_on_the_results": {"notes": ["The longitudinal e is largest in size along (x, y, z) = (0.82, 0.00, 0.58), at −0.02 C/m². Of that, −0.04 comes from the electrons with the atoms held, and +0.02 from the atoms' shifts.", "A plate's most nearly longitudinal thickness vibration has a coupling k² of under 0.1%, however the plate is cut. A shear thickness vibration's k² is under 0.1% in any cut.", "In a film that its substrate holds in the plane, the transverse coefficient e₃₁,f, which is the charge on its faces for a stretch in the plane, is up to 0.02 C/m² in size, with the film's normal along c. The harvesting figure e₃₁,f²/ε is under 0.1 GPa.", "In size, the largest longitudinal d is 0.1 pC/N, along (x, y, z) = (0.82, 0.00, 0.58). The largest voltage coefficient g of a plate with electrodes on its faces, which is d over the free crystal's permittivity, both along its normal, is 1.2 mV m/N, along (x, y, z) = (0.82, 0.00, 0.58). The largest shear coefficient of any cut is 0.3 pC/N in size, with the field along c, and the shear in the plane normal to the field. The crystal isn't polar, so an equal pressure on all sides gives no polarisation.", "No total e here reaches 0.1 C/m², and two programs' values can differ by 0.02 C/m², so e and the figures that follow from it are rough.", "The remaining notes are on the crystal's structure and ground state.", "At its size, the gap in r²SCAN is typically 20 to 40% too narrow, by our tests, and can be under half the real one."]}, "run_times": {"this_property": ["r²SCAN DFPT Γ-point phonons, permittivity and Born charges with their ground state (4 atoms, 256 k-points, 1,372-point k-mesh for the density and further k-points of its own for the field's response): 28 s on 4 vCPUs (AMD EPYC).", "r²SCAN single point with Berry-phase polarisation, 5 runs (4 atoms, 1,296 k-points): 12 to 38 s each on 4 vCPUs (AMD EPYC), summing to 2.2 min.", "Together these used 11 vCPU-minutes."]}}